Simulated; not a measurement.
{"formula": "Ca2PtSn2", "space_group": "C2/m", "property": "Bader charges", "method": {"name": "r²SCAN, with Bader's analysis of the density", "program": "our DFT code", "known_error": "In our tests on over 100 crystals, our DFT code's and VASP's mean charges of an element differed by 0.01 e in the median, and by about 0.3 e at most, in perchlorates, where our DFT code's match a calculation with all the electrons."}, "notes": ["Sites are numbered by element in the order of the structure's list, and are given only where an element's atoms differ by 0.05 e or more.", "A Bader charge is not an oxidation state: in a salt it's usually smaller, and in an alloy it also counts how the atoms share the space.", "Our own script averages the atoms' charges, and gives any maximum of the density on a bond between two like atoms of a non-metal or metalloid to those atoms.", "Electrons between the atoms, as in an electride, count as an atom's unless the density has a maximum there.", "The values leave out spin–orbit coupling."], "structure": {"cell": {"a": 11.127, "b": 4.611, "c": 11.156, "beta": 116.78}, "sites": [["Ca", "4i", 0.0021, 0, 0.3294], ["Ca", "4i", 0.1856, 0, 0.1161], ["Pt", "4i", 0.2789, 0, 0.661], ["Sn", "4i", 0.3439, 0, 0.4448], ["Sn", "4i", 0.4772, 0, 0.1184]], "relaxed_in": "r²SCAN", "starting_structure": "a calculated one from the Open Quantum Materials Database"}, "values": {"mean_charges_e": {"Ca": 1.39, "Pt": -1.59, "Sn": -0.59}, "charges_of_unlike_sites_e": {"Sn1": -0.04, "Sn2": -1.14}, "mean_basin_volumes_Å3": {"Ca": 14.9, "Pt": 31.1, "Sn": 33.4}}, "ground_state": {"method": "r²SCAN", "program": "our DFT code", "energy_above_hull_meV_per_atom": 8, "magnetic_order": "none"}, "run_times": {"this_property": ["Our DFT code, r²SCAN single point with Bader charges (10 atoms, 450 k-points): 13 s on 16 vCPUs (AMD EPYC)."]}}